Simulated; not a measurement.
{"formula": "SrTa2V2O11", "space_group": "Cm", "property": "Bader charges", "method": {"name": "r²SCAN, with Bader's analysis of the density", "program": "our DFT code", "known_error": "In our tests on over 100 crystals, our DFT code's and VASP's mean charges of an element differed by 0.01 e in the median, and by about 0.3 e at most, in perchlorates, where our DFT code's match a calculation with all the electrons."}, "notes": ["Sites are numbered by element in the order of the structure's list, and are given only where an element's atoms differ by 0.05 e or more.", "A Bader charge is not an oxidation state: in a salt it's usually smaller, and in an alloy it also counts how the atoms share the space.", "Our own script averages the atoms' charges, and gives any maximum of the density on a bond between two like atoms of a non-metal or metalloid to those atoms.", "The values leave out spin–orbit coupling.", "The remaining notes are on the crystal's structure and ground state.", "In our tests on thirteen oxides of pentavalent V, the gap in r²SCAN was from 13% narrower than the measured one to 30% wider, and more often wider."], "structure": {"cell": {"a": 9.527, "b": 5.549, "c": 9.515, "beta": 109.22}, "sites": [["Sr", "2a", 0, 0, 0], ["Ta", "2a", 0.0858, 0, 0.3892], ["Ta", "2a", 0.8266, 0, 0.6119], ["V", "2a", 0.3655, 0, 0.1852], ["V", "2a", 0.5732, 0, 0.8155], ["O", "2a", 0.2313, 0, 0.2701], ["O", "2a", 0.2725, 0, 1.0066], ["O", "2a", 0.5996, 0, -0.0059], ["O", "2a", 0.746, 0, 0.7882], ["O", "2a", 0.9288, 0, 0.4705], ["O", "4b", 0.1932, 0.2504, 0.5154], ["O", "4b", 0.4742, 0.2597, 0.2267], ["O", "4b", 0.4739, 0.2594, 0.7453]], "relaxed_in": "r²SCAN", "starting_structure": "a calculated one from the Open Quantum Materials Database"}, "values": {"mean_charges_e": {"Sr": 1.7, "Ta": 3.1, "V": 2.28, "O": -1.13}, "charges_of_unlike_sites_e": {"O1": -1.14, "O2": -0.97, "O3": -0.96, "O4": -1.18, "O5": -1.18, "O6": -1.18, "O7": -1.17, "O8": -1.16}, "mean_basin_volumes_Å3": {"Sr": 17.3, "Ta": 9.1, "V": 7.7, "O": 16.5}}, "ground_state": {"method": "r²SCAN", "program": "our DFT code", "energy_above_hull_meV_per_atom": 0, "magnetic_order": "none"}, "notes_on_the_results": {"notes": ["The basins leave out 2% of the cell, where the density is under 0.001 electrons per bohr³."]}, "run_times": {"this_property": ["Our DFT code, r²SCAN single point with Bader charges (16 atoms, 192 k-points): 19 s on 16 vCPUs (Intel Xeon)."]}}